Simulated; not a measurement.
{"formula": "AgTiTeO6", "space_group": "C2/c", "property": "magnetic ordering temperature, exchange couplings and magnons", "method": {"name": "r²SCAN fit to collinear orders' energies, with a classical Monte Carlo", "program": "The DFT code and UppASD 6.0.2", "known_error": "Our tests had too few crystals with such spins to give its error."}, "notes": ["The couplings are from the energies of collinear orders, with the relaxed crystal held. 15 runs were made, in cells of up to 72 atoms. The k-meshes have 24 to 54 points.", "The magnons are from linear spin-wave theory without anisotropy.", "The Curie–Weiss temperature is much rougher than an ordering temperature, and can have the wrong sign where couplings compete.", "A coupling's neighbours are the number of such pairs that an atom of its first site has, on average.", "With the same couplings, quantum spins S would have mean-field and Curie–Weiss temperatures (S + 1)/S times as large as these classical ones.", "The values leave out spin–orbit coupling.", "The remaining notes are on the crystal's structure and ground state.", "r²SCAN can choose the wrong magnetic order, or give one to a crystal that really has none."], "caution": "The crystal's structure or ground state is in some doubt; see the notes after the results.", "structure": {"cell": {"a": 5.06, "b": 9.23, "c": 9.566, "beta": 92.05}, "sites": [["Ag", "4a", 0, 0, 0], ["Ti", "4e", 0, 0.3036, 0.25], ["Te", "4e", 0, 0.6323, 0.25], ["O", "8f", 0.1462, 0.472, 0.3573], ["O", "8f", 0.193, 0.1524, 0.3649], ["O", "8f", 0.1943, 0.2274, 0.8571]], "relaxed_in": "r²SCAN", "starting_structure": "a calculated one from the Alexandria database"}, "values": {"neel_temperature_K": 30, "mean_field_temperature_K": 82, "curie_weiss_temperature_K": -97, "model_keeps_the_order": true, "magnon_bandwidth_meV": 46, "fastest_magnon_speed_km_per_s": 42, "slowest_magnon_speed_km_per_s": 7.6, "mean_spins_with_what_they_induce_μB": {"Ag": 1.0}, "chief_couplings": [{"pair": "Ag–Ag", "distance_Å": 4.78, "neighbours": 2, "spins": "opposed", "J_meV": -0.14}, {"pair": "Ag–Ag", "distance_Å": 5.06, "neighbours": 2, "spins": "parallel", "J_meV": -0.7}, {"pair": "Ag–Ag", "distance_Å": 5.26, "neighbours": 2, "spins": "opposed", "J_meV": -1.7}, {"pair": "Ag–Ag", "distance_Å": 5.26, "neighbours": 2, "spins": "opposed", "J_meV": -0.2}, {"pair": "Ag–Ag", "distance_Å": 6.84, "neighbours": 2, "spins": "opposed", "J_meV": -9.6}, {"pair": "Ag–Ag", "distance_Å": 7.05, "neighbours": 4, "spins": "parallel", "J_meV": -0.48}, {"pair": "Ag–Ag", "distance_Å": 7.17, "neighbours": 4, "spins": "parallel", "J_meV": 0.31}]}, "ground_state": {"method": "r²SCAN", "program": "dft", "energy_above_hull_meV_per_atom": 28, "magnetic_order": "antiferromagnetic"}, "notes_on_the_results": {"notes": ["They are fitted to E = −Σ J e·e over pairs of unit vectors, so a positive J favours parallel spins. There are 7 couplings, out to 7.2 Å, which take in those of longer bonds. The fit has no separate term for one bond within that reach. The fit misses the energies by 0.08 meV per spin, where those energies span 23 meV per spin. Divalent silver is like divalent copper, for which KCuF₃ came out over four times too warm, and it has hardly been tested here.", "All of one atom's couplings add up to: Ag +21.1 meV. In such a sum each counts as positive where it favours this order. In the model, parallel spins lie 23 meV per spin above this order, with the structure held.", "In the model this order is stable against every small turn, so no spiral, canting or other order lies lower.", "The remaining notes are on the crystal's structure and ground state.", "The crystal's relaxation began in space group P-31c with 18 atoms in the primitive cell, and didn't keep that symmetry.", "Against the structure on which the magnetic orders were first compared, the lowest one's relaxation strains the crystal by up to 3.1% and shifts atoms by up to 0.38 Å.", "Without a U, the gap in r²SCAN of a compound with moments on an open d shell can be several times too narrow."]}, "run_times": {"this_property": ["r²SCAN single point, 15 runs (spin-polarised): from 18 s (36 atoms, 54 k-points) to 77 s (72 atoms, 3×3×3 k-mesh) on 16 vCPUs (AMD EPYC), summing to 12 min.", "UppASD, classical Heisenberg Monte Carlo temperature scan with the model's ground state and spin waves (4 spins and 36 couplings per cell, supercells of some thousands of spins): 15 s on 16 vCPUs (Intel Xeon).", "Together these used 3.2 vCPU-hours."]}}